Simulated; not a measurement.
{"formula": "Ag3HfBr2F6", "space_group": "C2/m", "property": "magnetocrystalline anisotropy and orbital moments", "method": {"name": "r²SCAN with spin–orbit coupling, by second variation with a local stand-in for r²SCAN's exchange–correlation kernel in the spins' response", "program": "dft", "known_error": "On 20 ferromagnetic metals in our tests, given their measured structures and orders, it had the measured easy direction for 15 and the anisotropy constant within a factor of two for 10, but another order can reverse its sign."}, "notes": ["These values belong to the calculated collinear order, which may well not be the real one, and another order would have others.", "The finest k-mesh has 1,512 points, with 126 empty bands and a smearing of 0.1 eV.", "An element's sites are numbered as they come in the structure.", "The remaining notes are on the crystal's structure and ground state.", "Without a U, r²SCAN can turn an insulating oxide or halide with moments into a metal.", "r²SCAN can give a metal moments that are too large, or that the real one lacks, and can choose the wrong order."], "values": {"anisotropy_constant_MJ_per_m3": null}, "structure": {"cell": {"a": 13.389, "b": 6.684, "c": 4.916, "beta": 88.42}, "sites": [["Ag", "2a", 0, 0, 0], ["Ag", "4f", 0.25, 0.25, 0.5], ["Hf", "2d", 0, 0.5, 0.5], ["Br", "4i", 0.1866, 0, 0.1432], ["F", "4i", 0.3684, 0, 0.7035], ["F", "8j", 0.057, 0.2826, 0.7316]], "relaxed_in": "r²SCAN", "starting_structure": "a calculated one from the Alexandria database"}, "ground_state": {"method": "r²SCAN", "program": "dft", "energy_above_hull_meV_per_atom": 45, "magnetic_order": "ferromagnetic"}, "notes_on_the_results": {"notes": ["None of the figures below is given as a value, since it is an oxide or a halide that comes out as a metal, which is often false and then spoils the anisotropy.", "Spin–orbit coupling is added to the collinear state by second variation. In r²SCAN the spin moments within atomic spheres are Ag1 0.26, Ag2 0.09, Br 0.11 μB.", "The easiest direction comes out as b. Spins along [0.23 0 1] cost 0.080 meV per magnetic atom more, and along [−0.57 0 1], the hardest, 0.215. The barrier between the first two is K = 0.058 MJ/m³, to within about 0.036 from the k-points and their smearing.", "Orbital moments within atomic spheres, in second variation, with the spins along b and then along [0.23 0 1], and positive where parallel to the atom's spin: Ag1 0.050 and 0.030; Ag2 0.013 and 0.010; Br 0.008 and 0.010 μB.", "The remaining notes are on the crystal's structure and ground state.", "The ground state's Fermi level lies about 0.4 eV below a gap of about 2.7 eV, with 1 hole between them for every 12 atoms."]}, "run_times": {"this_property": ["r²SCAN single point with force-theorem magnetic anisotropy, 2 runs (12 atoms, 189 k-points, spin-polarised): 63 s and 17 min (1,512-point k-mesh for the non-self-consistent bands) on 16 vCPUs (Intel Xeon).", "pymatgen, Ewald sums of magnetic dipoles: 1 s on 4 vCPUs (Intel Xeon).", "Together these used 4.8 vCPU-hours."]}}